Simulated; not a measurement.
{"fragment": "NiI", "formula": "NiI", "face": "NiAl(100)", "about": "Part of a network of reactions for the thermal atomic layer deposition of NiAl on itself. The slab was cut from the crystal at rev-vdW-DF2's lattice (a = 2.881 Å), and is 8.6 Å thick, with its lowest 57% of atoms held and Al outermost. In rev-vdW-DF2 its surface energy is 26% above that of the lowest face that was tried, (110), at chemical potentials midway between those of the film's equilibria with its two neighbouring solids. In rev-vdW-DF2's tests of this slab with Cl, CO and an adatom, a finer k-mesh than the energies' moved an energy of adsorption by up to 0.02 eV (1.4%), a wider cell (where the site was the same) by 0.007 eV (0.4%), and more held layers by 0.03 eV (1.9%), where the percentages are of those energies' mean size.", "method": "Plane-wave PAW DFT. rev-vdW-DF2 made the structures and vibrations, from starts that learned potentials proposed, and r²SCAN+rVV10, optB88-vdW and RPBE are single points on those structures. optB88-vdW is close kin to rev-vdW-DF2, so their agreement shows little, and RPBE has no dispersion, so it binds large fragments too weakly. A star marks what is adsorbed. Each fragment is alone in its cell on a clean face, where a film that grows is crowded and rough. Energies are electronic, with no zero-point energy unless they say so. The slab is Al48Ni36, with its lowest 48 atoms held, in a cell of 1.00 nm² by 25 Å, with a dipole correction. Its k-mesh is 2×2 shifted for structures and 3×3 shifted for energies, which are extrapolated from a Gaussian smearing of 0.2 eV. Each energy had a search for lower electronic states. rev-vdW-DF2's also tested for a magnet, and the other methods have spin only where it found one. Free molecules and solids were relaxed in rev-vdW-DF2 too, in cells and meshes of their own, and each method has one cutoff for them and the slab. Atoms count as bonded within 1.22 times the sum of their covalent radii plus 0.1 Å, and hollows of different stacking aren't told apart. Wavenumbers are with the slab held still, so by the reduced mass the stretch of a bond to one of its atoms is too low, by up to about half where that atom is much the lighter.", "search": "The learned potential PET-MAD relaxed 40 starts, which were made by docking it at random sites. It then tried 16 changes to the lowest. Another learned potential relaxed 48 more starts. DFT relaxed 4 of the proposed structures.", "known_errors": ["Against 9 binding energies of H, O and small molecules on Ru, Rh and Ir, derived from measurements, the mean absolute error was 0.33 eV (29% of the mean size) in rev-vdW-DF2, 0.49 (43%) in r²SCAN+rVV10, 0.33 (29%) in optB88-vdW and 0.29 (25%) in RPBE. In rev-vdW-DF2, all of them were too strong. RPBE's error is mostly that of NH₃ and two alkanes, which it binds too weakly or not at all. In rev-vdW-DF2, 7 differences between them of over 0.2 eV (0.61 on average) were 25% off, and 100% had the right sign. So rev-vdW-DF2 missed our pass mark (0.2 eV and 25%, with differences under 50% off and 85% right in sign). Trends between faces are barely tested. No measured case had a halogen, a precursor or a large ligand, or was on Mo or a compound.", "In all 26 whole reactions that were checked against tabulated enthalpies (of metal halides, carbonyls and RuO₄), all four methods put the way from the gaseous precursor to the film too far uphill, by a mean 1.6 to 1.9 eV a molecule (47% to 57% of the mean size). Their spread doesn't show this error, and how it's shared among the steps is unknown.", "A random 75 early fragments were searched again, about three times as hard and from another seed. In rev-vdW-DF2 that found a state over 0.1 eV lower (3% of a mean formation energy) in 6 of them, by at most 0.8 eV. The larger ones among them had had about 50 to 65 starts on PET-MAD, where later ones have 112."], "formation_energy_eV": {"reaction": "Ni(solid) + HI(g) → NiI* + 0.5 H2(g)", "rev-vdW-DF2": -2.54, "r²SCAN+rVV10": -2.53, "optB88-vdW": -2.64, "RPBE": -2.28, "range": "0.36 eV, 14% of their mean size (0.11 eV without RPBE)", "signs": "agree"}, "in_rev-vdW-DF2": {"bonded": "Ni to 4 Al and 1 Ni; I to 1 Al", "bonds_to_the_slab_Å": {"Ni1–Al(s)": [2.36, 2.38, 2.39, 2.39], "Ni1–Ni(s)": [2.75], "I2–Al(s)": [2.77]}, "own_bonds_Å": {"Ni1–I2": 2.51}, "bader_charge_e": -2.0, "bader_charges_e": {"Ni1": -1.49, "I2": -0.51}, "work_function_eV": {"clean": 4.22, "with_it": 4.52}, "d_band_centre_of_the_bonded_atoms_when_clean_eV": -1.98, "largest_move_of_a_slab_atom_Å": 0.09, "structure_Å": "Ni1 0.00 0.00 1.30; I2 -1.96 -0.40 2.81; Ni(s) -0.01 0.00 -1.46; Al(s) -0.34 2.01 0.05; Al(s) 1.98 0.40 0.07; Al(s) -1.99 -0.39 0.04; Al(s) 0.46 -1.98 0.05"}, "run_times": ["a search for a fragment's poses with the learned potential PET-MAD (86 atoms): 98 s on 16 vCPUs (AMD EPYC).", "relaxations with a learned potential, and not DFT (86 atoms): 6 s on one shared H100.", "rev-vdW-DF2 relaxation of a slab, 5 runs (84 to 86 atoms): 53 to 161 s each on 16 vCPUs (AMD EPYC, Intel Xeon).", "rev-vdW-DF2 single point on a slab, with a search for lower electronic states, 3 runs (84 to 86 atoms): 25 to 516 s each on 16 vCPUs (AMD EPYC, Intel Xeon).", "r²SCAN+rVV10 single point on a slab, with a search for lower electronic states, 2 runs (84 to 86 atoms): 159 to 214 s each on 16 vCPUs (Intel Xeon).", "optB88-vdW single point on a slab, with a search for lower electronic states, 2 runs (84 to 86 atoms): 37 to 48 s each on 16 vCPUs (AMD EPYC).", "RPBE single point on a slab, with a search for lower electronic states, 2 runs (84 to 86 atoms): 43 to 58 s each on 16 vCPUs (Intel Xeon).", "rev-vdW-DF2 force constants of an adsorbate by finite differences in the DFT code (86 atoms): 200 s on 16 vCPUs (AMD EPYC)."]}